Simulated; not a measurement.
{"formula": "MnPt2Se6", "space_group": "C2/m", "property": "one free layer's structure and bands, and the energy to peel it off the crystal", "method": {"name": "r²SCAN+rVV10, with HSE06 for the gap that is marked so", "program": "dft", "known_error": "Layers with moments or a Hubbard U are all but untested against measurement, and in our tests of r²SCAN+rVV10 on others its exfoliation energies lay within the wide scatter of measurements for three crystals and 35% under the one measurement for a fourth, the gaps of 11 monolayers were on average a fifth narrower than tunnelling spectra give on a substrate (which itself narrows them), and the ionisation energies of three dichalcogenides were within 0.15 eV of the usual values on a substrate, so that with the narrow gaps their affinities came out 0.4 to 0.6 eV too large, while wide-gap BN's ionisation energy was 1.5 eV too small. Those tests were all without HSE06."}, "notes": ["The gap is called direct or indirect in the zone of the layer's magnetic cell.", "X lies along the layer's a, and Y along its b.", "Here k is in the reciprocal vectors of the layer's cell.", "The layer's other figures leave out spin–orbit coupling.", "The free layer keeps the order of spins that it has within the crystal, and no other was tried.", "The shortest contact between the crystal's layers is Se–Se.", "The layer was relaxed with about 14 Å of vacuum between its images, keeping its symmetry, and wasn't tested for distortions or unstable vibrations. Its cell is converged to about 0.3% by its stress, with any steps made between relaxations in fixed cells.", "The space group and the ground state are the bulk crystal's, as are the sizes of the errors in the later notes, though their warnings about the method hold for the layer too.", "The remaining notes are on the crystal's structure and ground state.", "r²SCAN+rVV10 can choose the wrong magnetic order, or give one to a crystal that really has none."], "caution": "Some of these results are doubtful; see the notes after them.", "structure": {"free_layer": {"layer_group_in_its_standard_setting": "c2/m11", "cell": {"a": 3.641, "b": 18.824, "gamma": 90.0}, "columns": ["element", "x", "y", "height_Å", "moment_within_its_sphere_μB"], "atoms": [["Mn", 0.0, 0.0, 0.0, 3.24], ["Mn", 0.5, 0.5, 0.0, -3.24], ["Pt", 0.0, 0.6656, -0.002, 0.0], ["Pt", 0.5, 0.1656, -0.002, 0.0], ["Pt", 0.0, 0.3344, 0.002, 0.0], ["Pt", 0.5, 0.8344, 0.002, 0.0], ["Se", 0.0, 0.5535, -1.376, 0.12], ["Se", 0.5, 0.0535, -1.376, -0.12], ["Se", 0.0, 0.89, -1.365, -0.07], ["Se", 0.5, 0.39, -1.365, 0.07], ["Se", 0.0, 0.2223, -1.338, 0.01], ["Se", 0.5, 0.7223, -1.338, -0.01], ["Se", 0.0, 0.7777, 1.338, 0.01], ["Se", 0.5, 0.2777, 1.338, -0.01], ["Se", 0.0, 0.11, 1.365, -0.07], ["Se", 0.5, 0.61, 1.365, 0.07], ["Se", 0.0, 0.4465, 1.376, 0.12], ["Se", 0.5, 0.9465, 1.376, -0.12]], "relaxed_in": "r²SCAN+rVV10"}, "bulk_crystal": {"cell": {"a": 15.724, "b": 3.65, "c": 7.182, "beta": 102.51}, "sites": [["Mn", "2a", 0, 0, 0], ["Pt", "4i", 0.3346, 0, 0.6686], ["Se", "4i", 0.1618, 0, 0.0905], ["Se", "4i", 0.1719, 0, 0.5721], ["Se", "4i", 0.4985, 0, 0.7618]], "relaxed_in": "r²SCAN+rVV10", "starting_structure": "a calculated one from the Alexandria database"}}, "values": {"exfoliation_energy_meV_per_Å2": 20.0, "exfoliation_energy_meV_per_atom": 76, "exfoliation_energy_from_a_better_stacking_meV_per_Å2": 20.8, "layer_band_gap_eV": 0.83, "layer_gap_is_direct": null, "layer_least_direct_gap_eV": 0.88, "layer_least_direct_gap_at": "Y", "layer_band_gap_hse06_eV": 0.95, "layer_band_gap_with_spin_orbit_eV": 0.67, "layer_ionisation_energy_eV": 5.7, "layer_electron_affinity_eV": 4.87, "layer_magnetic_order": "antiferromagnetic", "layer_thickness_between_outermost_nuclei_Å": 2.75, "layer_strain_when_freed_percent": {"least": -0.3, "greatest": -0.2}, "layer_spacing_in_the_crystal_Å": 5.85, "shortest_contact_between_layers_Å": 3.76}, "ground_state": {"method": "r²SCAN+rVV10", "program": "dft", "energy_above_hull_meV_per_atom": 23, "magnetic_order": "antiferromagnetic"}, "notes_on_the_results": {"notes": ["By an estimate from runs of rigid layers, the crystal would gain 0.8 meV/Å² by sliding its layers to another stacking.", "The layer's gap comes out indirect, with its valence top at Γ and its conduction bottom at a point near k = (0.23, 0.33), but by under 0.1 eV, too little for the method to settle.", "In HSE06, by the DFT code, at the same positions and without spin–orbit coupling, the layer's gap is 0.95 eV. The crystal's gap in HSE06 is 0.40 eV.", "In the DFT code's r²SCAN+rVV10, the layer's gap is 0.67 eV with spin–orbit coupling and 0.83 eV without. The edges weren't searched for, so the gap with it may be narrower. The run with the coupling was started with the spins along the layer's normal.", "The cell given is the layer's magnetic one, with 2 times the area of its chemical cell.", "The remaining notes are on the crystal's structure and ground state.", "The ground state's band edges weren't searched for again with spin–orbit coupling, so its gap with that may be too wide.", "Calculated moments can open a gap as narrow as this crystal's in one that is really a metal, as r²SCAN's do in TaSe₂, though a real gap may also be wider."]}, "run_times": {"this_property": ["r²SCAN+rVV10 single point, 5 runs (18 atoms, spin-polarised): from 21 s (18 k-points, cell with vacuum) to 36 s (126 k-points) on 16 vCPUs, summing to 2.4 min.", "r²SCAN+rVV10 single point, 3 runs (18 atoms, 126 k-points, spin-polarised): 67 to 98 s each on 4 vCPUs, summing to 4.0 min.", "r²SCAN+rVV10 single point (18 atoms, 126 k-points, spin-polarised): 4 s on one H100 GPU.", "r²SCAN+rVV10 relaxation in a fixed cell, 2 runs (18 atoms, 18 k-points, spin-polarised, cell with vacuum, 4 steps): 23 s each on 16 vCPUs (AMD EPYC).", "r²SCAN+rVV10 relaxation in a fixed cell, 2 runs (18 atoms, 18 k-points, spin-polarised, cell with vacuum): 75 s (5 steps) and 2.4 min (4 steps) on 4 vCPUs.", "r²SCAN+rVV10 single point (18 atoms, 18 k-points, spin-polarised, cell with vacuum): 24 s on 16 vCPUs (AMD EPYC).", "r²SCAN+rVV10 single point with band energies, 5 runs (18 atoms, spin-polarised): from 31 s (10 k-points, bands at 14 k-points) to 1.8 min (18 k-points, bands at 63 k-points, cell with vacuum) on 16 vCPUs (AMD EPYC), summing to 6.6 min.", "HSE06 single point with band energies, 2 runs (18 atoms, 5 k-points, bands at 6 k-points, spin-polarised, cell with vacuum): 81 s to 1.7 min each on 32 vCPUs (AMD EPYC).", "HSE06 single point with band energies, 2 runs (18 atoms, 24 k-points, bands at 5 k-points, spin-polarised): 83 s to 1.7 min each on 16 vCPUs (AMD EPYC).", "PBEsol+U single point, 6 runs (18 atoms, 4 k-points, spin-polarised, cell with vacuum): 17 to 25 s each on 4 vCPUs (AMD EPYC), summing to 2.2 min.", "PBEsol+U search for the lowest filling of the orbitals, 2 runs (18 atoms, spin-polarised, light settings): 10 s (12 k-points) and 31 s (4 k-points, cell with vacuum) on 4 vCPUs.", "PBEsol+U single point, 6 runs (18 atoms, 12 k-points, spin-polarised): 8 to 30 s each on 4 vCPUs, summing to 98 s.", "HSE06 single point with band energies (18 atoms, 24 k-points, bands at 5 k-points, spin-polarised): 99 s on 16 vCPUs (AMD EPYC).", "r²SCAN+rVV10+SOC single point with band energies (18 atoms, 10 k-points, bands at 14 k-points): 1.7 min on 16 vCPUs (AMD EPYC).", "Together these used 6.9 vCPU-hours and 4 s of an H100."]}}